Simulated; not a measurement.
{"formula": "Si3N4", "crystal": "β-Si3N4", "space_group": "P6_3/m", "property": "how much a point defect lowers the lattice thermal conductivity", "of": {"defect": "P on N's site", "site": "6h (0.3303, 0.299, 0.25)", "charge": -2, "unpaired_electrons": 0, "guest's_distance_from_that_site_in_r²SCAN_Å": 0.78, "masses_amu": {"P": 31.0, "N": 14.0}, "1e20_per_cm3_as_percent_of_the_atoms": 0.1}, "series": ["Defects on N's site in β-Si3N4, at a charge of −2, as scatterers of heat", "P on N's site in β-Si3N4, at each charge, as a scatterer of heat", "P on N's site in different crystals, at a charge of −2, as a scatterer of heat"], "method": {"programs": "VASP 6.6.1 for the forces, phono3py 4.13 for three-phonon scattering and the Boltzmann equation, FourPhonon 1.3 for four-phonon scattering, and our own scripts for the sum over the three lowest branches, isotope scattering (by Tamura's formula), relaxations, force constants and T-matrix", "steps": ["The defect's spin and starting structure were taken from a separate search of ours in VASP, among several structures.", "It was relaxed in r²SCAN in supercells of 84 and 210 sites, and from r²SCAN's structure in HSE06 and in PBEsol in 84, each at that method's own lattice constants, in a uniform background charge. Its distances and stretching constants are given for the large supercell in r²SCAN, and for the small one in the other two.", "In each of those, force constants were calculated for the guest and its first neighbours, and for any far-moved or spin-bearing atoms and their neighbours, by moves of ±0.02 Å, with symmetry used for equivalent atoms. In r²SCAN's small supercell that was done for the nearest 21 atoms, out to about the second neighbours, and every method takes the outer ones' part from there. HSE06 and PBEsol take the change from the small supercell to the large one from r²SCAN. Further out, to about 9 Å, the change in the force constants comes from the defect's strain and the pure crystal's third-order constants.", "Each phonon's rate of scattering is the T-matrix's, which holds to all orders for one defect in an endless crystal (after Mingo and others, 2010). It's averaged over the defect's orientations, multiplied by the concentration, and added to the phonon's other rates. A rate that is given for a frequency is a weighted mean over the phonons within about 12% of it, each scaled to it as the fourth power (or within about 20% and as the square, for the pure crystal's). So near a sharp resonance it can be far from the rate at that very frequency. Mass and bonds interfere, so their separate parts don't add up to the whole. A resonance here is a frequency at which one scattering channel's phase shift rises through an odd multiple of π/2, where that channel scatters as strongly as it can. It may be sharp or very broad, and is counted only if the shift goes on by at least 0.1π before it falls back. The shifts are found with the crystal's spectrum smoothed over about 0.2% of its highest frequency, so a resonance that needs a sharper feature of that spectrum, such as a flat band's edge, isn't counted. In 200 tests on coarser grids of frequencies and wavevectors, 96% gave the same result within 3%. In the others the lowest resonance moved by up to 60%, or was found on only one grid.", "The pure crystal was relaxed in each method, at 0 K and with no thermal expansion. HSE06's was relaxed in r²SCAN with the hybrid's change in the forces and stress added, as found in a supercell of 84 atoms.", "Its harmonic force constants come from moving each atom by ±0.02 Å, in r²SCAN in a supercell of 210 atoms. HSE06's and PBEsol's are those, plus the method's own difference from r²SCAN in 84 atoms. Each supercell has one k-point, away from Γ, and a cutoff of 420 eV. The dipoles' long-range part has VASP's Born charges in PBEsol, and the electronic permittivity in r²SCAN from our DFT code. It's multiplied by 1.01 in HSE06 and 0.93 in PBEsol, as fitted to their distant force constants.", "Its third- and fourth-order constants were fitted to the forces in small, randomly shaken supercells, in r²SCAN and in PBEsol. HSE06 has no fit of its own. It takes r²SCAN's, with the third order multiplied by 1.01, the ratio of the two methods' cubic forces in one shaken supercell.", "The conductivity is the lattice's alone, with three-phonon, four-phonon and natural isotope scattering, and is a mean over directions unless one is named. Relaxation times were summed over a mesh of 1,701 wavevectors, except in the three lowest branches, which our own script summed over 6,000 distinct ones that crowd towards Γ. There the three- and four-phonon rates are interpolated, with the three-phonon ones near Γ calculated on meshes two and four times as fine. For longer waves than were calculated, both are taken to fall as the square of the frequency. What the full solution of the Boltzmann equation adds to the relaxation times' result was taken from a mesh of 275 wavevectors, and the tunnelling between branches was added."], "known_error": "This method missed our pass mark against measurements at 300 K. For 11 impurities that give few free carriers, r²SCAN's added thermal resistivity is typically off by a factor of 1.6, either way, where the mark was 1.5. The worst three are off by 2.5 to 3, and the conductivity itself typically by 22%. Of 21 pairs of their samples that differ clearly, 15 are in the right order. A twelfth impurity gave no result. It's much worse for dopants that give free carriers. For five in Si, 3C-SiC and GaN, the measured added resistivity is typically four times r²SCAN's, and can be far more, probably because the carriers' own scattering is left out. So these values aren't those of a crystal with that many free carriers. The change in the force constants is cut off beyond the nearest atoms, in every method alike. Against r²SCAN's own forces for a frozen sound wave, on ten dopants, that put the bonds' part of the scattering off by about 10% in the middle of the acoustic band, and by a typical factor of 1.5 (2.7 at worst) at the lowest frequencies tested, either way. Against published calculations of 12 defects, r²SCAN's added resistivity is within 40% for nine. For three shallow dopants it's about two to four times smaller than theirs, which we haven't explained."}, "results": {"r²SCAN": {"mean_conductivity_at_300_K_without_free_carriers_W_per_m_K": {"pure": 208, "1e17 per cm³": 207, "1e18 per cm³": 202, "1e19 per cm³": 164, "1e20 per cm³": 85.2, "1e21 per cm³": 37.7}, "defects_per_cm3_that_lower_it_by": {"a tenth": 3.8e+18, "half": 5.6e+19}, "with_1e20_defects_per_cm3": {"fall_at_300_K_percent": 59, "added_thermal_resistivity_at_300_K_m_K_per_kW": 6.9, "conductivity_at_300_K_with_part_of_the_scattering_W_per_m_K": {"the change of mass alone": 169, "the change of the bonds alone": 95.1}, "other_conductivities_W_per_m_K": {"across c, at 300 K": {"pure": 143, "with_defects": 70.1}, "along c, at 300 K": {"pure": 337, "with_defects": 116}, "at 200 K": {"pure": 395, "with_defects": 130}, "at 400 K": {"pure": 137, "with_defects": 65.9}, "at 600 K": {"pure": 80.8, "with_defects": 47.2}, "with boundaries that limit free paths to 20 nm, at 300 K": {"pure": 25.1, "with_defects": 15.6}, "with boundaries that limit free paths to 100 nm, at 300 K": {"pure": 66.8, "with_defects": 28.0}, "with boundaries that limit free paths to 1000 nm, at 300 K": {"pure": 143, "with_defects": 48.2}}, "below_which_half_of_the_heat_is_carried_by_relaxation_times_at_300_K": {"frequency_THz": {"pure": 5.0}, "free_path_nm": {"pure": 260}}, "mean_scattering_rates_of_phonons_at_300_K_per_ns": {"2 THz": {"by_the_defects": 0.81, "by_their_mass_alone": 0.051, "by_their_bonds_alone": 0.68, "in_the_pure_crystal": 5.8}, "3 THz": {"by_the_defects": 11, "by_their_mass_alone": 0.46, "by_their_bonds_alone": 6.7, "in_the_pure_crystal": 13}, "4 THz": {"by_the_defects": 62, "by_their_mass_alone": 1.2, "by_their_bonds_alone": 18, "in_the_pure_crystal": 17}, "6 THz": {"by_the_defects": 200, "by_their_mass_alone": 26, "by_their_bonds_alone": 190, "in_the_pure_crystal": 37}, "8 THz": {"by_the_defects": 210, "by_their_mass_alone": 36, "by_their_bonds_alone": 210, "in_the_pure_crystal": 52}, "12 THz": {"by_the_defects": 200, "by_their_mass_alone": 28, "by_their_bonds_alone": 190, "in_the_pure_crystal": 86}}}, "lowest_resonance": {"frequency_THz": 4.5}, "the_guest's_neighbours": [{"to": "2 Si", "distance_Å": 2.11, "stretching_constant_eV_per_Å2": 15.5}, {"to": "1 Si", "distance_Å": 2.16, "stretching_constant_eV_per_Å2": 11.7}], "N's_neighbours_in_the_pure_crystal": [{"to": "3 Si", "distance_Å": 1.74, "stretching_constant_eV_per_Å2": 15.7}], "principal_stiffnesses_against_moving_that_atom_alone_eV_per_Å2": {"P": [6.1, 24.7, 32.8], "N in the pure crystal": [9.0, 35.3, 41.6]}}, "HSE06": {"mean_conductivity_at_300_K_without_free_carriers_W_per_m_K": {"pure": 207, "1e17 per cm³": 207, "1e18 per cm³": 201, "1e19 per cm³": 164, "1e20 per cm³": 84.6, "1e21 per cm³": 37.4}, "defects_per_cm3_that_lower_it_by": {"a tenth": 3.7e+18, "half": 5.6e+19}, "with_1e20_defects_per_cm3": {"fall_at_300_K_percent": 59, "added_thermal_resistivity_at_300_K_m_K_per_kW": 7.0, "conductivity_at_300_K_with_part_of_the_scattering_W_per_m_K": {"the change of mass alone": 168, "the change of the bonds alone": 94.0}, "other_conductivities_W_per_m_K": {"across c, at 300 K": {"pure": 143, "with_defects": 69.7}, "along c, at 300 K": {"pure": 336, "with_defects": 115}, "at 200 K": {"pure": 391, "with_defects": 128}, "at 400 K": {"pure": 137, "with_defects": 65.8}, "at 600 K": {"pure": 81.0, "with_defects": 47.2}, "with boundaries that limit free paths to 20 nm, at 300 K": {"pure": 25.3, "with_defects": 15.7}, "with boundaries that limit free paths to 100 nm, at 300 K": {"pure": 67.2, "with_defects": 28.1}, "with boundaries that limit free paths to 1000 nm, at 300 K": {"pure": 143, "with_defects": 48.2}}, "below_which_half_of_the_heat_is_carried_by_relaxation_times_at_300_K": {"frequency_THz": {"pure": 5.0}, "free_path_nm": {"pure": 260}}, "mean_scattering_rates_of_phonons_at_300_K_per_ns": {"2 THz": {"by_the_defects": 0.82, "by_their_mass_alone": 0.051, "by_their_bonds_alone": 0.69, "in_the_pure_crystal": 6.0}, "3 THz": {"by_the_defects": 11, "by_their_mass_alone": 0.45, "by_their_bonds_alone": 6.9, "in_the_pure_crystal": 13}, "4 THz": {"by_the_defects": 56, "by_their_mass_alone": 1.2, "by_their_bonds_alone": 19, "in_the_pure_crystal": 17}, "6 THz": {"by_the_defects": 200, "by_their_mass_alone": 25, "by_their_bonds_alone": 190, "in_the_pure_crystal": 37}, "8 THz": {"by_the_defects": 210, "by_their_mass_alone": 36, "by_their_bonds_alone": 210, "in_the_pure_crystal": 53}, "12 THz": {"by_the_defects": 200, "by_their_mass_alone": 28, "by_their_bonds_alone": 190, "in_the_pure_crystal": 86}}}, "lowest_resonance": {"frequency_THz": 4.6}, "the_guest's_neighbours": [{"to": "2 Si", "distance_Å": 2.12, "stretching_constant_eV_per_Å2": 15.5}, {"to": "1 Si", "distance_Å": 2.15, "stretching_constant_eV_per_Å2": 12.2}], "N's_neighbours_in_the_pure_crystal": [{"to": "3 Si", "distance_Å": 1.73, "stretching_constant_eV_per_Å2": 15.9}], "principal_stiffnesses_against_moving_that_atom_alone_eV_per_Å2": {"P": [6.2, 24.7, 32.6], "N in the pure crystal": [9.1, 35.9, 42.2]}}, "PBEsol": {"mean_conductivity_at_300_K_without_free_carriers_W_per_m_K": {"pure": 165, "1e17 per cm³": 164, "1e18 per cm³": 160, "1e19 per cm³": 133, "1e20 per cm³": 69.8, "1e21 per cm³": 30.1}, "defects_per_cm3_that_lower_it_by": {"a tenth": 4.2e+18, "half": 6.2e+19}, "with_1e20_defects_per_cm3": {"fall_at_300_K_percent": 58, "added_thermal_resistivity_at_300_K_m_K_per_kW": 8.3, "conductivity_at_300_K_with_part_of_the_scattering_W_per_m_K": {"the change of mass alone": 136, "the change of the bonds alone": 76.6}, "other_conductivities_W_per_m_K": {"across c, at 300 K": {"pure": 113, "with_defects": 56.9}, "along c, at 300 K": {"pure": 267, "with_defects": 95.5}, "at 200 K": {"pure": 306, "with_defects": 102}, "at 400 K": {"pure": 110, "with_defects": 54.7}, "at 600 K": {"pure": 65.5, "with_defects": 39.4}, "with boundaries that limit free paths to 20 nm, at 300 K": {"pure": 23.3, "with_defects": 14.6}, "with boundaries that limit free paths to 100 nm, at 300 K": {"pure": 59.0, "with_defects": 25.6}, "with boundaries that limit free paths to 1000 nm, at 300 K": {"pure": 118, "with_defects": 42.7}}, "below_which_half_of_the_heat_is_carried_by_relaxation_times_at_300_K": {"frequency_THz": {"pure": 4.9}, "free_path_nm": {"pure": 210}}, "mean_scattering_rates_of_phonons_at_300_K_per_ns": {"2 THz": {"by_the_defects": 1.2, "by_their_mass_alone": 0.064, "by_their_bonds_alone": 1.0, "in_the_pure_crystal": 7.8}, "3 THz": {"by_the_defects": 13, "by_their_mass_alone": 0.53, "by_their_bonds_alone": 8.9, "in_the_pure_crystal": 17}, "4 THz": {"by_the_defects": 76, "by_their_mass_alone": 1.4, "by_their_bonds_alone": 25, "in_the_pure_crystal": 21}, "6 THz": {"by_the_defects": 210, "by_their_mass_alone": 30, "by_their_bonds_alone": 190, "in_the_pure_crystal": 45}, "8 THz": {"by_the_defects": 220, "by_their_mass_alone": 33, "by_their_bonds_alone": 210, "in_the_pure_crystal": 66}, "12 THz": {"by_the_defects": 190, "by_their_mass_alone": 23, "by_their_bonds_alone": 180, "in_the_pure_crystal": 110}}}, "lowest_resonance": {"frequency_THz": 4.4}, "the_guest's_neighbours": [{"to": "2 Si", "distance_Å": 2.13, "stretching_constant_eV_per_Å2": 14.2}, {"to": "1 Si", "distance_Å": 2.17, "stretching_constant_eV_per_Å2": 11.1}], "N's_neighbours_in_the_pure_crystal": [{"to": "3 Si", "distance_Å": 1.74, "stretching_constant_eV_per_Å2": 15.4}], "principal_stiffnesses_against_moving_that_atom_alone_eV_per_Å2": {"P": [6.2, 21.7, 29.0], "N in the pure crystal": [7.8, 33.8, 39.6]}}}, "agreement": "At 300 K, 1e20 of these defects per cm³ lower the mean conductivity by 59% in r²SCAN, 59% in HSE06 and 58% in PBEsol. So the methods agree closely on the added resistivity, whose largest value is 1.19 times the smallest. Beside that of the N that it replaces, the guest's mean stiffness is 26% lower in r²SCAN, 27% lower in HSE06 and 30% lower in PBEsol. In every method the change of the bonds alone scatters more than that of mass. The lowest resonance is at 4.5 THz in r²SCAN, 4.6 THz in HSE06 and 4.4 THz in PBEsol.", "structure": {"host": {"cell_in_Å": {"r²SCAN": {"a": 7.605, "c": 2.906}, "HSE06": {"a": 7.598, "c": 2.902}, "PBEsol": {"a": 7.626, "c": 2.911}}, "sites_in_r²SCAN": [["Si", "6h", 0.1754, 0.406, 0.25], ["N", "2c", 0.3333, 0.6667, 0.25], ["N", "6h", 0.3303, 0.299, 0.25]], "starting_structure": "a measured one from the Crystallography Open Database"}, "the_guest's_place_in_r²SCAN_as_fractions_of_the_cell": [0.214, 0.218, 0.25], "nearby_atoms_in_r²SCAN_in_Å_from_the_guest_with_x_along_a_and_y_in_the_plane_of_a_and_b": [["P", 0.0, 0.0, 0.0], ["Si", 1.41, 0.02, 1.57], ["Si", 1.41, 0.02, -1.57], ["Si", -1.7, 1.32, 0.0], ["N", -1.95, 0.96, 1.75], ["N", -1.95, 0.96, -1.75], ["N", 1.75, -1.69, 1.52], ["N", 1.75, -1.69, -1.52], ["Si", 1.65, -2.57, 0.0], ["N", 0.59, 0.53, -3.01], ["N", 0.59, 0.53, 3.01], ["N", -0.94, 2.98, 0.0]]}, "notes": {"on all the methods": ["These values are for this defect alone, spread at random, with no clusters or precipitates. The higher concentrations may be far more than the crystal can dissolve.", "A charged defect comes with free carriers or with other defects that balance its charge, and their own scattering is left out, as is any heat that carriers conduct. For a shallow dopant, the free carriers can scatter more than the dopant does.", "The charge's pull on the ions is included only within the supercell. In 16 tests in r²SCAN, carrying it on to 11 Å by Coulomb's law typically raised the added resistivity by about 10% (from −4 to +21%), so it's probably a little low here, unless other charges screen that pull. The rates at the lowest frequencies typically rose by half, and at most nearly threefold, while some others fell. In 56 more tests it moved the lowest resonance by over 10% in about a tenth, and at most by a factor of two.", "In r²SCAN the guest has moved 0.8 Å off the site of the N that it replaces, so it isn't a plain substitution.", "In r²SCAN the defect has less symmetry in the small supercell than in the large one. So where HSE06 and PBEsol split neighbours or stiffnesses that are alike in r²SCAN, that's probably their small supercell's doing.", "Spin–orbit coupling is left out.", "In r²SCAN, the added resistivity at 1e20 per cm³ changes by 1.2% without the finest mesh of wavevectors, by relaxation times, and by 0.61% if the second neighbours' own force constants come from the strain alone.", "Our conductivity of pure β-Si3N4 is about twice the measured one in r²SCAN and HSE06, and 1.5 times in PBEsol. Li and others (1999) found 69 W/(m K) across c and 180 along it, in single grains of a ceramic, and Tatsumi, Togo and Tanaka (arXiv:1612.08480), who quote that, calculated nearly the same. We haven't explained the gap, though fresh force constants in PBEsol gave our own value again within 5%. So our conductivities, and the shares by which defects lower them, may be much too high.", "The pure crystal's own force constants and scattering rates were calculated once beforehand, in 600 core-hours, which the runs below leave out.", "VASP prints its BRMIX warning once in a charged cell's first, rough run, since that starts from neutral atoms' density. That one is harmless."]}, "run_times": ["r²SCAN relaxation in VASP (84 atoms): 466 s on 16 vCPUs (AMD EPYC).", "r²SCAN force constants in VASP, 3 runs (84 atoms): 1,566 to 1,960 s each on 16 vCPUs (Intel Xeon).", "the change in the force constants, and the supercell's stability, 4 runs: 1 to 3 s each on 4 vCPUs (AMD EPYC, Intel Xeon).", "r²SCAN relaxation in VASP (210 atoms): 995 s on 32 vCPUs (Intel Xeon).", "r²SCAN force constants in VASP, 7 runs (210 atoms): 940 to 2,111 s each on 32 vCPUs (AMD EPYC, Intel Xeon).", "the T-matrix, and the Boltzmann equation in phono3py, 3 runs: 149 to 349 s each on 16 vCPUs (AMD EPYC, Intel Xeon).", "the scattering's phase shifts, for any resonances, 3 runs: 60 to 85 s each on 16 vCPUs (AMD EPYC).", "HSE06 relaxation in VASP (84 atoms): 562 s on 16 vCPUs (AMD EPYC).", "HSE06 force constants in VASP, 6 runs (84 atoms): 1,106 to 2,381 s each on 16 vCPUs (AMD EPYC, Intel Xeon).", "PBEsol relaxation in VASP (84 atoms): 189 s on 16 vCPUs (AMD EPYC).", "PBEsol force constants in VASP (84 atoms): 1,828 s on 16 vCPUs (Intel Xeon)."]}